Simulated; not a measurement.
{"film": "amorphous In–Zn oxide (In:Zn = 1:3)", "defect": "one H in an oxygen vacancy", "method": "Plane-wave PAW DFT in VASP 6.6.1, with the potentials In_d, Ga_d_GW, Zn, O and H, at 450 eV, in a periodic amorphous cell of about 72 metal atoms, made self-consistent at the one k-point (¼, ¼, ¼). Each run begins with a rough one in PBEsol, which in a charged cell gives a BRMIX warning, as it starts from neutral atoms. Every run is a single point at a structure that r²SCAN relaxed in our DFT code, in a cell that a learned potential had quenched. A defect's structure is a minimum from a search about one site. It needn't be the lowest there, nor its charge the stable one. The cell has one defect for about 100 O, and a uniform background cancels any charge. Its O are matched to the perfect film's by the least movement, which also names any vacant site, and a distance from the defect is from the nearest of that site and its H. r²SCAN and LAK are meta-GGAs, and HSE06 is a screened hybrid. A shift is a core electron's binding energy, as XPS sees it, less its element's mean in the perfect cell. An initial-state shift has no hole, and is that of the depth of r²SCAN's 1s level, for the metals too. A shift with the hole comes from the cost in total energy of taking an electron from one atom's O 1s, In 3d, Ga 2p or Zn 2p shell and out of the cell, while the valence electrons relax, without spin, and the atoms and the other core electrons are held. That cost less the 1s level's depth is set against its mean over eight O, or two atoms of that metal, drawn at random from the perfect cell, and the difference is added to the initial-state shift. A defect's cell is aligned with the perfect one on the levels of the half of the atoms that lie furthest from the defect. The atoms described are any hydroxyl's O, the nearest metal to any H on metal and, where electrons are trapped, the nearby metal or pair of metals whose spheres gain most s electrons in r²SCAN. Beside an H, those must also match the metals that hold the electrons in our DFT code. If that leaves no O or no metal, the most changed one is added, which is that within 4 Å whose 1s level the defect moves most, up or down. In, Ga and Zn count as bonded to O within 2.65, 2.35 and 2.5 Å, and to H within 2.45, 2.2 and 2.25, and H to O within 1.3.", "film's_making": "The film is modelled by 7 cubic, periodic and stoichiometric cells of 153 atoms, with no surface and no hydrogen of their own. A learned potential cooled each from a melt, at 30 K/ps from 1,900 to 700 K, at no pressure. Most compositions were cooled more slowly, but those like this one then tend to crystallise. 3 more of this film's cells were dropped for beginning to crystallise. r²SCAN relaxed the cells to zero pressure, though a cube keeps a shear stress of about 1 GPa, and aged them: it put a vacancy (neutral, and +2) or a proton at each O, or a hydride beside each metal atom, relaxed, undid that and relaxed again, and kept any form that was over 0.04 eV lower with no O–O or metal–metal bond. A wider search can still find lower ones. A sputtered or ALD film isn't made so, and its structure may differ.", "known_errors": "An initial-state shift can have the wrong sign beside a defect: in our first 450 or so defects, r²SCAN's hole added 0.4 to 1.0 eV at a hydroxyl, and took 0.3 to 1.0 eV from a metal with trapped electrons, 0.2 ± 0.1 from a hydride's metal and 0.1 ± 0.2 from an O beside a vacancy. Beside a charged defect that was alone, with no free carriers, the shifts would be roughly 0.2 eV higher for each positive charge and lower for each negative one, which can be 100% of them, and that isn't added. The few drawn atoms leave the zero of the shifts with a hole unsure by about 0.04 eV, or 8% of a shift of 0.5 eV. In five defects' cells, a cutoff of 600 eV or four k-points moved r²SCAN's shifts by at most 0.01 eV, or 2% of their mean size. Between gases, such shifts were within about 5% of those of PySCF with all electrons, though each metal had only two or three gases. No larger cell was tried, and no second code has repeated a film.", "lab_check": "Against hydroxyls' measured O 1s shifts in eight crystalline hydroxides and oxyhydroxides, r²SCAN's were 14% (0.16 eV) off on average, mostly too small, which passes our bar of 25%. LAK's and HSE06's were 12% off. In amorphous InGaZnO₄, ZnGa₂O₄ and ZnAl₂O₄, seven separations of O 1s from a metal's line, less the same in that metal's own oxide, were 92% (0.23 eV) off in r²SCAN, which misses that bar, though the sources themselves scatter by 0.1 to 0.3 eV. The shifts of metal–metal bonds in GaSe and InSe had the right sign and were 33% too small, but are too few for a test. No shift at a vacancy or a hydride was checked.", "series": "XPS shifts: single H atoms in oxygen vacancies in amorphous In–Zn oxide (In:Zn = 1:3)", "cell": {"name": "cell 7, site 131", "atoms_with_no_defect": "In18 Zn54 O81", "side_Å": 12.42, "film's_density_g/cm³": 6.03}, "charge": "−1", "hydrogen_is": "H on metal", "metals_about_the_vacant_site_in_the_perfect_film": "InZn3", "atoms_within_4_Å_of_the_defect_or_described_below,_by_their_numbers_in_this_cell,_xyz_in_Å": "the vacant site: -0.70 -0.68 -2.16; H 152: 0.00 0.00 0.00; Zn 65: 1.28 -0.28 -1.08; In 13: -1.60 -2.07 -1.73; Zn 35: 0.44 1.64 0.56; Zn 53: -1.63 0.78 -1.61; Zn 40: -0.06 -0.96 -4.05; O 81: 1.19 0.15 -2.98; O 106: 2.17 1.22 -0.16; O 150: -2.51 0.71 0.14; O 86: -0.56 -2.61 0.03; O 115: -0.25 2.22 -1.67; O 74: -0.46 1.57 2.38; O 127: 1.49 -1.37 2.29; O 103: -2.91 1.35 -3.09; O 111: 2.21 -2.01 -1.06; In 1: -0.13 -0.45 3.17; In 15: 1.29 -2.83 0.79; Zn 60: -2.90 -1.06 0.99; O 137: -0.66 0.76 -5.07; O 131: -0.89 -2.68 -4.71; O 73: -3.51 -2.11 -2.99; In 6: 0.41 2.06 -3.62; Zn 43: -2.24 2.08 1.53; O 140: -1.77 -1.75 2.46; O 112: -1.17 -4.15 -2.23; Zn 42: -4.11 -0.24 -3.48; O 122: -3.21 -2.63 -0.18; O 125: 1.56 -1.42 -5.18; Zn 58: -2.84 -2.63 -4.73; O 105: 0.78 3.70 0.85; Zn 71: 2.83 -0.42 -3.84", "about_this_form": ["In r²SCAN this form's highest filled level lies over the conduction edge or within 0.3 eV of it, so in a larger cell the band may take its electrons.", "Its H is bonded as at charge +1, and metals nearby trap the two further electrons. Except in Ga-rich films with no In, such forms nearly always lie over their site's form at +1 in HSE06, even with the Fermi level at the conduction edge."], "atoms": [{"line": "O 1s of atom 106", "is": "the most changed O within 4 Å", "neighbours_(and_how_many_O_each_metal_has)": "Zn at 1.92 Å (4 O), Zn at 1.93 Å (4 O), Zn at 1.97 Å (4 O), Zn at 1.97 Å (3 O)", "from_the_defect_Å": 2.5, "in_the_perfect_film": "Zn at 1.86 Å (4 O), Zn at 1.96 Å (4 O), Zn at 2.03 Å (4 O), Zn at 2.04 Å (4 O)", "moved_from_there_Å": 0.35, "initial-state_shift_in_r²SCAN_eV": -0.51, "of_which_the_change_from_the_perfect_film_eV": -0.68, "shift_with_the_hole_eV": {"r²SCAN": -0.43, "LAK": -0.47, "HSE06": -0.52}}, {"line": "Zn 2p of atom 65", "is": "the nearest metal to an H on metal", "neighbours": "O at 1.95, 1.97 and 1.97 Å; H at 1.70 Å; nearest metal Zn at 2.66 Å", "from_the_defect_Å": 1.7, "in_the_perfect_film": "O at 1.95, 1.96, 1.96 and 2.04 Å; nearest metal Zn at 2.92 Å", "moved_from_there_Å": 0.37, "initial-state_shift_in_r²SCAN_eV": 0.06, "of_which_the_change_from_the_perfect_film_eV": 0.27, "shift_with_the_hole_eV": {"r²SCAN": -0.29, "LAK": -0.4, "HSE06": -0.38}}, {"line": "In 3d of atom 13", "is": "a metal with a share of the trapped electrons", "neighbours": "O at 2.12, 2.18, 2.28 and 2.30 Å; nearest metal Zn at 2.86 Å", "from_the_defect_Å": 1.71, "in_the_perfect_film": "O at 2.06, 2.07, 2.09, 2.16 and 2.19 Å; nearest metal Zn at 3.17 Å", "moved_from_there_Å": 0.34, "s_electrons_gained_in_r²SCAN": 0.14, "initial-state_shift_in_r²SCAN_eV": -0.23, "of_which_the_change_from_the_perfect_film_eV": 0.31, "shift_with_the_hole_eV": {"r²SCAN": -0.86, "LAK": -0.91, "HSE06": -0.99}}], "other_atoms_within_4_Å": {"columns": "the atom (and its neighbours), its distance from the defect in Å, its initial-state shift in r²SCAN, and the change in that from the perfect film, in eV", "rows": ["Zn 35 (4 O and 1 H, was 4 O) 1.79 0.31 -0.43", "Zn 53 (3 O, was 4 O) 1.82 0.46 0.62", "Zn 40 (4 O, was 5 O) 2.01 0.21 0.57", "O 81 (InZn3) 2.22 -0.07 0.51", "O 150 (Zn4) 2.61 -0.08 -0.16", "O 86 (In3) 2.67 -1.02 -0.22", "O 115 (InZn3) 2.79 -0.16 -0.09", "O 74 (In2Zn2) 2.89 0.44 -0.09", "O 127 (In3) 3.06 -0.28 0.03", "O 103 (InZn3) 3.14 0.35 -0.08", "O 111 (InZn3) 3.17 0.00 -0.09", "In 1 (5 O) 3.21 0.43 0.02", "In 15 (6 O) 3.21 -0.74 -0.04", "Zn 60 (4 O) 3.24 -0.26 -0.03", "O 137 (InZn4) 3.24 0.17 0.02", "O 131 (Zn4) 3.24 0.08 0.09", "O 73 (In2Zn2) 3.26 -0.12 -0.28", "In 6 (5 O) 3.29 0.28 0.14", "Zn 43 (4 O) 3.42 0.11 -0.03", "O 140 (In3Zn) 3.50 -0.05 0.02", "O 112 (InZn3) 3.51 -0.35 -0.17", "Zn 42 (5 O) 3.68 -0.25 -0.11", "O 122 (In3Zn) 3.75 -0.47 -0.11", "O 125 (Zn4) 3.84 -0.70 -0.10", "Zn 58 (4 O) 3.87 -0.22 -0.05", "O 105 (InZn3) 3.87 -0.03 -0.22", "Zn 71 (5 O, was 4 O) 3.92 -0.10 0.08"]}, "initial-state_shifts_in_r²SCAN_of_the_cell's_80_O": {"mean_change_from_the_perfect_film_of_the_17_within_4_Å_eV": -0.09, "greatest_eV": {"here": 0.62, "at_the_same_sites_in_the_perfect_film": 0.6}, "number_over_+0.8_eV": {"here": 0, "at_the_same_sites_in_the_perfect_film": 0}}, "rough_addition_to_the_shifts_beside_the_defect_if_it_were_alone,_with_no_background_or_free_carriers,_as_a_point_charge_in_the_film's_calculated_static_permittivity_eV": -0.2, "mean_seconds_for_one_hole_on_16_vCPUs,_with_the_last_two_starting_from_r²SCAN's_orbitals": {"the start in PBEsol": 157, "r²SCAN": 262, "LAK": 344, "HSE06": 1810}, "run_times": ["r²SCAN ground state, with core levels and field gradients, in VASP, 2 runs (153 atoms): 355 to 395 s each on 16 vCPUs (Intel Xeon).", "single points with a core hole in r²SCAN, then LAK, then HSE06, in VASP, 3 runs (153 atoms): 2,238 to 2,806 s each on 16 vCPUs (AMD EPYC, Intel Xeon).", "LAK ground state, with core levels and field gradients, in VASP (153 atoms): 423 s on 16 vCPUs (Intel Xeon).", "HSE06 ground state, with core levels and field gradients, in VASP (153 atoms): 2,515 s on 16 vCPUs (AMD EPYC)."]}